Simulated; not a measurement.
{"formula": "LaFeSi2", "space_group": "Cmcm", "property": "magnetocrystalline anisotropy and orbital moments", "method": {"name": "r²SCAN with spin–orbit coupling, in the projected form, by second variation, summed by tetrahedra", "program": "dft", "known_error": "On 20 ferromagnetic metals in our tests, given their measured structures and orders, it had the measured easy direction for 16 and the anisotropy constant within a factor of two for 10, but another order can reverse its sign. r²SCAN has no unique form for spins that can tilt. On 60 random magnets with small cells, in the DFT code but with smearing, older PAW data and coarser k-meshes, the spin–orbit part in its multicollinear form, which we trust less, differed from the projected form's by a median of 21%, and had the other sign for 6. In the projected form, second variation came within 10% of self-consistent runs for 56 of the 58 of those that had both."}, "notes": ["In the calculated order, spins are opposed in half of the Fe–Fe pairs at 2.94 Å and in all at 4.09 Å. The real crystal's pattern can be another.", "The anisotropy is for 0 K, and includes the dipolar energy. We haven't tested the orbital moments against measurements.", "The remaining notes are on the crystal's structure and ground state.", "r²SCAN puts the magnetic metals Cr, Fe and Co too low in energy beside many of their compounds, so one that has been made can seem unstable, most of all where that element is among its competing phases.", "r²SCAN can give a metal moments that are too large, or that the real one lacks, and can choose the wrong order."], "caution": "The crystal's structure or ground state is in some doubt; see the notes after the results.", "values": {"anisotropy_constant_MJ_per_m3": 0.15, "anisotropy_energy_meV_per_magnetic_atom": 0.07, "easy_axis": "[1 0.05 0.60]", "hard_axis": "[−0.57 0.01 1]", "direction_is_clear_of_the_k_point_error": true, "orbital_moments_μB": {"spins along [1 0.05 0.60]": {"Fe": 0.071}, "spins along [−0.60 1 −0.51]": {"Fe": 0.062}}}, "structure": {"cell": {"a": 4.224, "b": 17.221, "c": 4.092}, "sites": [["La", "4c", 0, 0.1051, 0.25], ["Fe", "4c", 0, 0.7498, 0.25], ["Si", "4c", 0, 0.3158, 0.25], ["Si", "4c", 0, 0.4632, 0.25]], "relaxed_in": "r²SCAN", "starting_structure": "a calculated one from the Materials Project"}, "ground_state": {"method": "r²SCAN", "program": "dft", "energy_above_hull_meV_per_atom": 3, "magnetic_order": "antiferromagnetic"}, "notes_on_the_results": {"notes": ["Spin–orbit coupling is added to the collinear state by second variation. In r²SCAN the spin moments within atomic spheres are Fe ±2.28 μB.", "The easiest direction is [1 0.05 0.60]. Spins along [−0.60 1 −0.51] cost 0.070 meV per magnetic atom more, and along [−0.57 0.01 1], the hardest, 0.151. The barrier between the first two is K = 0.152 MJ/m³, to within about 0.020 from the k-points and how they are summed. The order has less symmetry than the crystal, and this is for the domain whose spins are reversed by the shortest step along [1 −1 0] and kept by that along [110].", "In meV per magnetic atom, the energy along [−0.60 1 −0.51] less that along [1 0.05 0.60] is made of +0.0353 from spin–orbit coupling in second variation with smearing, +0.0185 from removing the smearing and +0.0165 from the dipolar fields between the atoms (without a sample's shape). Half the change in each element's spin–orbit energy is La −0.0001, Fe +0.0351, Si −0.0040. That splits what two elements cause together equally between them, and would add up to the first part if second order were exact. The shares leave out what removing the smearing adds, so they are at best a rough guide to which element causes the anisotropy.", "Orbital moments are means over a site's atoms, projected on orthogonalised (Löwdin) atomic orbitals, in second variation, and positive where parallel to the atom's spin.", "The dipolar part is summed over the spin density of the run without spin–orbit coupling. It leaves out each atom's field on itself, taking an atom to be all the points that lie nearest to it. With touching spheres as the atoms, it would be +0.014 meV per magnetic atom, in place of +0.016.", "In its projected form, r²SCAN sees the spin density only along the direction that is being tested, so a tilt of the spins away from that direction has no exchange field.", "The finest k-mesh has 1,344 points. The directions' energies are summed on it by tetrahedra, which have no smearing but converge more slowly with the k-mesh. The density, the spin and orbital moments and the elements' shares have a Gaussian smearing of 0.1 eV. The PAW data and the cutoff, of 561 eV, are the defaults of the DFT code.", "The remaining notes are on the crystal's structure and ground state.", "An estimate puts this formula's other structure higher. It rests on a stored DFT result in the DFT code's r²SCAN.", "In its magnetic order, a distortion strains the crystal by up to 0.8%, which is averaged out in the structure that is given."]}, "run_times": {"this_property": ["r²SCAN single point (16 atoms, 168 k-points, spin-polarised): 45 s on 8 vCPUs (Intel Xeon).", "NumPy and SciPy, dipolar sum over the spin density: 7 s on 8 vCPUs (Intel Xeon).", "r²SCAN single point with force-theorem magnetic anisotropy, continued from the converged state (16 atoms, 168 k-points, 1,344-point k-mesh for the non-self-consistent bands, spin-polarised): 13 min on 8 vCPUs (Intel Xeon).", "Together these used 1.9 vCPU-hours."]}}